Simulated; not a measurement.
{"material": "amorphous SiO₂/largely crystalline HfO₂ with an oxide layer of 50% La and 50% Mo", "family": "dipole layers between amorphous silica and largely crystalline hafnia", "design": {"dopant": "La", "codopant": "Mo", "share": 50}, "added_cations_1e14_per_cm2": {"La": 3.63, "Mo": 3.63}, "method": "Learned potentials made this structure. NEP89 quenched the two films, and PET-MAD relaxed them, and then, with every mass set to 25 u, melted the middle of the stack at 5000 K, held it at 3200 K for 4.5 ps, cooled it to 1400 K in 9 ps and then to 100 K, and relaxed it. r²SCAN at 500 eV (PAW, Γ point, dipole correction) then relaxed it for up to 12 steps, towards 0.12 eV/Å. Atoms tagged 0 stayed where the potentials put them, and those tagged 2 moved as one body. The undoped stacks' and crystalline oxides' values were calculated beforehand in the DFT code, with the same PAW files. A threshold shift is the vacuum step of a blank, which is the same stack with a layer of HfO₂, less this stack's.", "check_against_measurements": "This method missed its check: for six elements, differences between mean shifts were 0.32 V off, where 0.25 was allowed and predicting no change gives 0.44. That supports a large change's direction, and not its size. The other quantities are unchecked. No measured shift was compared for Mo.", "limits": "There is no silicon channel, gate metal or fixed charge, and the layer was put at the interface by hand. The potentials have no explicit long-range electrostatics. PET-MAD's energies favour large dipoles more than r²SCAN's do, so it probably exaggerates differences between layers. The slab's free faces can set its gap. The melt's height is fixed by an assumed volume for each oxide, which the added thickness mostly repeats.", "note": "This is one small glass. Its step scatters from glass to glass by 0.6 to 1.2 V, depending on the layer, so only the mean of many is a prediction. A state's shares are as the DFT code divides it among the atoms, and another division would give other shares.", "zero_of_the_shifts": "The blank only adds HfO₂ to HfO₂, which should shift nothing, yet its vacuum step lies 0.26 ± 0.05 V from that of the stack with no layer, for an unknown cause. So the zero of these shifts is unsure by about that much, and those from the blank were mostly more negative than the measured ones.", "threshold_shift_of_all_cells_V": {"mean": -0.446, "standard_error": 0.066, "cells": 127, "mean_from_the_stack_with_no_layer": -0.179}, "r2SCAN": {"vacuum_step_hafnia_less_silica_eV": -1.448, "slab_gap_eV": 2.415, "highest_filled_state_shares": {"O": 0.95, "Si": 0.01, "Hf": 0.01, "Mo": 0.0, "La": 0.03}, "lowest_empty_state_shares": {"O": 0.36, "Si": 0.01, "Hf": 0.01, "Mo": 0.6, "La": 0.02}, "threshold_shift_V": -0.938, "largest_force_left_eV_per_angstrom": 0.101, "dopants": {"La": {"effective_coordination_number": 5.84, "oxygen_bond_angstrom": 2.441, "share_of_its_oxygens_on_Si": 0.48, "share_of_its_oxygens_on_Hf": 0.24}, "Mo": {"effective_coordination_number": 4.01, "oxygen_bond_angstrom": 1.801, "share_of_its_oxygens_on_Si": 0.25, "share_of_its_oxygens_on_Hf": 0.35}}, "Si_O_Si_bridges": 41, "oxygens_on_one_Si": 14, "O_O_bonds": 0}, "structure_from_the_learned_potentials": {"cell_angstrom": [10.5, 10.5, 30.0], "elements": "O Si Si Si O O O Si O O O Si Si O Si O Si Si Si O Si O O Si O O O Si Si O O O O O Si O O Si O O Si O O O O Si O O Si O O O O Si O Si O O O Si Si O O Si O O O O O O O O Hf O O Hf O O O O Hf O O Hf Hf O Hf O O O Hf O Hf O O O O O Hf O Hf O O O Hf O O Hf O O Hf Hf O O Hf O O O O Hf Hf O O O O Hf O Hf O O Hf O O O Hf O O O Hf O Hf O O Hf O O O O Mo O O O O La O La O O O O O La Mo La Mo O O O Mo O", "tags": "11100011111001000110111001011001110001011000001100101011000001110010000121212211121221122211111221212111221211112122221122111122221211222222112111111111111111111111111111", "positions_angstrom": [[4.446, 3.367, 12.522], [4.04, 4.443, 11.354], [6.347, 7.479, 9.101], [1.159, 3.825, 5.904], [6.919, 7.622, 5.92], [6.469, 1.469, 6.142], [9.932, 4.26, 9.868], [8.798, 3.728, 10.921], [2.894, 4.416, 14.34], [8.057, 0.157, 10.999], [3.758, 10.319, 11.201], [8.874, 3.632, 6.23], [10.361, 4.846, 8.405], [0.679, 5.775, 13.786], [3.841, 4.795, 5.708], [1.033, 4.197, 7.491], [7.846, 0.888, 6.819], [7.293, 1.114, 9.866], [4.646, 10.009, 9.871], [4.77, 3.497, 5.309], [6.741, 6.015, 11.654], [1.0, 0.533, 10.752], [4.552, 2.692, 15.211], [8.081, 8.376, 6.804], [1.217, 0.791, 8.141], [7.825, 4.779, 11.666], [1.856, 8.238, 7.322], [4.447, 3.858, 14.105], [0.969, 10.159, 9.339], [8.982, 2.022, 6.523], [10.392, 9.069, 8.774], [5.182, 5.564, 11.422], [5.422, 8.58, 9.878], [2.969, 7.002, 13.702], [2.26, 1.358, 7.038], [3.602, 4.779, 7.307], [3.718, 9.927, 8.532], [2.159, 9.966, 11.408], [2.317, 4.683, 5.116], [9.327, 9.011, 13.041], [9.502, 2.82, 13.702], [7.567, 8.204, 8.363], [1.594, 2.268, 5.89], [10.159, 4.002, 5.278], [4.715, 6.122, 5.386], [6.066, 3.047, 6.192], [2.606, 5.092, 11.836], [5.717, 0.754, 9.914], [0.318, 7.854, 7.797], [0.245, 6.421, 8.571], [3.059, 0.776, 16.865], [8.157, 9.908, 6.263], [1.851, 9.581, 12.902], [4.162, 3.597, 8.25], [7.802, 2.602, 10.239], [2.258, 5.578, 13.372], [7.372, 3.883, 5.668], [3.384, 2.216, 7.851], [7.768, 0.681, 8.404], [3.17, 9.232, 7.155], [5.41, 7.195, 6.396], [3.973, 3.863, 9.835], [7.1, 6.607, 10.185], [4.541, 0.148, 17.013], [5.585, 6.609, 7.911], [2.811, 0.039, 6.262], [1.926, 8.99, 10.097], [9.612, 7.793, 6.677], [8.996, 4.578, 7.552], [4.389, 8.449, 6.464], [5.712, 3.369, 7.764], [5.569, 4.93, 14.527], [4.266, 10.392, 24.456], [4.653, 6.878, 19.112], [5.739, 10.393, 23.071], [3.191, 10.335, 20.779], [2.974, 8.65, 24.828], [8.259, 6.891, 22.876], [10.245, 9.983, 15.688], [1.83, 8.552, 21.251], [0.742, 1.458, 19.34], [8.262, 3.392, 22.877], [5.012, 9.751, 15.778], [4.266, 3.393, 24.458], [6.85, 5.145, 23.362], [7.116, 8.712, 21.245], [8.351, 6.756, 17.46], [5.734, 6.894, 23.068], [0.167, 1.642, 24.879], [0.167, 8.644, 24.881], [5.843, 8.648, 19.571], [1.973, 5.13, 21.198], [8.501, 3.443, 20.822], [9.736, 10.082, 18.998], [1.954, 3.004, 19.009], [3.013, 10.394, 22.87], [5.414, 8.641, 24.884], [4.4, 8.68, 20.957], [9.518, 3.392, 24.459], [9.764, 7.064, 18.861], [1.6, 5.147, 23.356], [9.62, 1.753, 20.51], [9.592, 5.061, 20.714], [0.046, 1.423, 17.472], [1.604, 1.644, 23.355], [0.482, 6.896, 23.066], [8.524, 3.889, 14.472], [6.854, 1.643, 23.364], [4.366, 1.457, 20.623], [1.884, 1.602, 21.222], [8.426, 10.365, 20.749], [8.631, 6.799, 20.788], [5.738, 3.394, 23.071], [6.644, 5.493, 17.501], [1.603, 8.645, 23.354], [0.487, 10.394, 23.065], [0.165, 5.144, 24.881], [5.412, 5.144, 24.884], [0.914, 4.852, 16.427], [3.135, 3.449, 20.632], [9.516, 6.893, 24.458], [8.264, 10.387, 22.878], [7.091, 5.174, 21.164], [7.156, 1.635, 21.233], [4.431, 5.145, 20.934], [5.934, 1.766, 19.396], [3.011, 3.395, 22.874], [9.521, 10.39, 24.457], [8.225, 5.145, 24.832], [8.227, 1.645, 24.833], [0.599, 8.516, 19.581], [2.971, 5.149, 24.827], [1.79, 10.221, 19.318], [5.564, 1.423, 17.451], [6.852, 8.643, 23.361], [3.007, 6.902, 22.872], [0.486, 3.395, 23.066], [2.975, 1.646, 24.827], [4.263, 6.895, 24.456], [5.415, 1.643, 24.884], [3.22, 6.767, 20.798], [6.735, 9.881, 13.422], [8.225, 8.642, 24.834], [5.905, 5.134, 19.438], [7.241, 7.079, 19.29], [9.673, 8.583, 21.028], [2.161, 7.222, 19.081], [8.927, 4.707, 16.885], [8.253, 10.316, 12.796], [9.496, 6.757, 15.603], [8.074, 1.096, 16.497], [9.678, 3.07, 12.123], [8.836, 1.301, 13.726], [6.646, 3.525, 16.184], [8.303, 8.804, 17.145], [0.896, 8.221, 14.418], [4.754, 7.24, 16.539], [0.296, 3.1, 14.64], [7.276, 3.359, 19.195], [3.286, 5.093, 17.284], [6.997, 10.399, 19.336], [5.167, 7.89, 14.291], [9.252, 10.471, 17.029], [2.335, 2.782, 16.396], [10.023, 4.963, 15.455], [6.774, 7.052, 12.857], [2.056, 7.596, 16.485], [4.729, 3.492, 19.157], [3.322, 6.809, 17.444], [4.54, 9.812, 18.514]]}, "structure_after_r2SCAN": {"cell_angstrom": [10.5, 10.5, 30.0], "elements": "O Si Si Si O O O Si O O O Si Si O Si O Si Si Si O Si O O Si O O O Si Si O O O O O Si O O Si O O Si O O O O Si O O Si O O O O Si O Si O O O Si Si O O Si O O O O O O O O Hf O O Hf O O O O Hf O O Hf Hf O Hf O O O Hf O Hf O O O O O Hf O Hf O O O Hf O O Hf O O Hf Hf O O Hf O O O O Hf Hf O O O O Hf O Hf O O Hf O O O Hf O O O Hf O Hf O O Hf O O O O Mo O O O O La O La O O O O O La Mo La Mo O O O Mo O", "tags": "11100011111001000110111001011001110001011000001100101011000001110010000121212211121221122211111221212111221211112122221122111122221211222222112111111111111111111111111111", "positions_angstrom": [[4.52, 2.918, 12.348], [4.157, 4.16, 11.358], [6.36, 7.441, 9.103], [1.159, 3.825, 5.904], [6.919, 7.622, 5.92], [6.469, 1.469, 6.142], [9.992, 4.189, 9.842], [8.892, 3.599, 10.893], [3.227, 4.123, 14.273], [8.072, 0.026, 10.919], [3.765, 10.224, 11.208], [8.874, 3.632, 6.23], [10.361, 4.846, 8.405], [0.847, 5.286, 13.75], [3.841, 4.795, 5.708], [1.033, 4.197, 7.491], [7.846, 0.888, 6.819], [7.295, 1.056, 9.871], [4.653, 9.969, 9.869], [4.77, 3.497, 5.309], [6.829, 5.835, 11.662], [1.029, 0.437, 10.78], [4.563, 2.069, 14.993], [8.081, 8.376, 6.804], [1.217, 0.791, 8.141], [8.009, 4.702, 11.664], [1.856, 8.238, 7.322], [4.644, 3.291, 13.95], [0.994, 10.134, 9.328], [8.982, 2.022, 6.523], [10.392, 9.069, 8.774], [5.298, 5.264, 11.593], [5.438, 8.542, 9.888], [3.014, 6.694, 13.549], [2.26, 1.358, 7.038], [3.602, 4.779, 7.307], [3.718, 9.927, 8.532], [2.174, 9.831, 11.394], [2.317, 4.683, 5.116], [9.427, 8.525, 12.622], [9.814, 2.354, 13.509], [7.567, 8.204, 8.363], [1.594, 2.268, 5.89], [10.159, 4.002, 5.278], [4.715, 6.122, 5.386], [6.066, 3.047, 6.192], [2.699, 4.738, 11.798], [5.717, 0.714, 9.927], [0.318, 7.854, 7.797], [0.245, 6.421, 8.571], [2.972, 0.258, 16.868], [8.157, 9.908, 6.263], [1.877, 9.331, 12.856], [4.162, 3.597, 8.25], [7.808, 2.537, 10.254], [2.427, 5.199, 13.336], [7.372, 3.883, 5.668], [3.384, 2.216, 7.851], [7.768, 0.681, 8.404], [3.17, 9.232, 7.155], [5.41, 7.195, 6.396], [4.055, 3.794, 9.81], [7.025, 6.481, 10.177], [4.463, -0.344, 16.958], [5.585, 6.609, 7.911], [2.811, 0.039, 6.262], [1.949, 8.924, 10.037], [9.612, 7.793, 6.677], [8.996, 4.578, 7.552], [4.389, 8.449, 6.464], [5.712, 3.369, 7.764], [5.966, 4.094, 14.336], [4.368, 9.685, 24.18], [4.731, 6.25, 18.845], [5.841, 9.686, 22.795], [3.27, 9.647, 20.475], [3.076, 7.943, 24.552], [8.361, 6.185, 22.601], [10.183, 9.275, 15.507], [1.922, 7.855, 20.97], [0.823, 0.788, 19.034], [8.364, 2.686, 22.602], [4.893, 9.313, 15.679], [4.368, 2.686, 24.183], [6.953, 4.439, 23.087], [7.202, 8.03, 20.966], [8.354, 6.099, 17.225], [5.836, 6.187, 22.793], [0.269, 0.935, 24.603], [0.269, 7.937, 24.606], [5.926, 7.984, 19.341], [2.05, 4.454, 20.925], [8.592, 2.751, 20.544], [9.752, 9.333, 18.736], [1.991, 2.364, 18.759], [3.115, 9.687, 22.594], [5.516, 7.935, 24.608], [4.497, 7.996, 20.726], [9.62, 2.686, 24.183], [9.799, 6.396, 18.603], [1.702, 4.44, 23.081], [9.705, 1.052, 20.224], [9.682, 4.359, 20.425], [-0.135, 0.77, 17.275], [1.706, 0.938, 23.08], [0.584, 6.189, 22.79], [8.781, 3.286, 14.366], [6.956, 0.936, 23.088], [4.436, 0.798, 20.47], [1.948, 0.902, 20.93], [8.524, 9.672, 20.473], [8.722, 6.093, 20.52], [5.84, 2.687, 22.796], [6.69, 4.809, 17.27], [1.705, 7.938, 23.079], [0.59, 9.688, 22.79], [0.267, 4.437, 24.606], [5.514, 4.437, 24.609], [1.034, 4.294, 16.373], [3.195, 2.773, 20.378], [9.618, 6.187, 24.183], [8.366, 9.68, 22.602], [7.186, 4.463, 20.902], [7.256, 0.942, 20.975], [4.511, 4.508, 20.68], [5.984, 1.1, 19.238], [3.113, 2.688, 22.599], [9.623, 9.684, 24.182], [8.327, 4.439, 24.556], [8.329, 0.938, 24.558], [0.654, 7.822, 19.316], [3.073, 4.442, 24.552], [1.808, 9.528, 19.057], [5.558, 0.858, 17.287], [6.954, 7.936, 23.086], [3.109, 6.196, 22.597], [0.588, 2.689, 22.79], [3.077, 0.939, 24.552], [4.365, 6.188, 24.181], [5.517, 0.936, 24.609], [3.293, 6.104, 20.522], [6.99, 9.653, 13.418], [8.327, 7.936, 24.559], [5.965, 4.461, 19.193], [7.289, 6.376, 19.074], [9.768, 7.877, 20.795], [2.25, 6.571, 18.786], [9.042, 4.11, 16.738], [8.462, 9.941, 12.611], [9.577, 6.172, 15.43], [7.985, 0.381, 16.178], [9.805, 2.803, 11.971], [9.34, 0.781, 13.512], [6.827, 2.791, 16.022], [8.201, 8.141, 16.938], [0.887, 7.733, 14.168], [4.845, 6.724, 16.265], [0.616, 2.664, 14.416], [7.328, 2.672, 18.938], [3.494, 4.487, 17.062], [7.068, 9.74, 19.072], [5.14, 7.752, 14.098], [9.162, 9.803, 16.816], [2.514, 2.324, 16.188], [10.177, 4.412, 15.348], [6.875, 6.878, 12.856], [2.126, 6.934, 16.204], [4.776, 2.811, 18.966], [3.425, 6.214, 17.16], [4.528, 9.29, 18.442]]}, "run_times": ["melt and quench of 2 cells with the learned potential PET-MAD, 64 runs (170 atoms): 2,538 to 6,444 s each on 4 vCPUs (AMD EPYC, Intel Xeon).", "r²SCAN relaxation, 128 runs (170 atoms): 143 to 1,009 s each on 16 vCPUs (AMD EPYC, Intel Xeon).", "HSE06 single point, 4 runs (170 atoms): 505 to 1,265 s each on 16 vCPUs (AMD EPYC, Intel Xeon)."]}